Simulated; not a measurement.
{"formula": "TiV3O8", "space_group": "P1", "property": "magnetic ordering temperature, exchange couplings and magnons", "method": {"name": "r²SCAN+U (U = 1.4 eV on Ti and 1 eV on V) fit to collinear orders' energies, with a classical Monte Carlo", "program": "The DFT code and UppASD 6.0.2", "known_error": "On oxides and fluorides with a U it was mostly too low, and came within a quarter of the measured ordering temperature for 7 of 9 in our first test but only 1 of 11 in a second, where it gave 0.1 to 2 times the measured one, and it was far too high for a ferromagnetic iodide."}, "notes": ["These values belong to the calculated collinear order, which may well not be the real one, and another order would have others.", "The couplings are from the energies of collinear orders, with the relaxed crystal held. 25 runs were made, in cells of up to 24 atoms. The k-meshes have 64 to 128 points.", "The Curie–Weiss temperature is much rougher than an ordering temperature, and can have the wrong sign where couplings compete.", "A coupling's neighbours are the number of such pairs that an atom of its first site has, on average.", "With the same couplings, quantum spins S would have mean-field and Curie–Weiss temperatures (S + 1)/S times as large as these classical ones.", "With a U the couplings and magnons may still be too strong. Classical spins order too low, which can hide that in the temperature.", "An element's sites are numbered as they come in the structure.", "The remaining notes are on the crystal's structure and ground state.", "r²SCAN+U can choose the wrong magnetic order, or give one to a crystal that really has none.", "A U can give moments to a compound with one d electron that really has none, as it does the metal SrVO₃, and VO₂, whose ions really pair.", "With a U, an order of the d orbitals can distort a crystal far more than it really does."], "caution": "Some of these results are doubtful; see the notes after them.", "structure": {"cell": {"a": 3.714, "b": 6.357, "c": 6.435, "alpha": 106.58, "beta": 90.34, "gamma": 106.38}, "sites": [["Ti", "1a", 0, 0, 0], ["V", "1a", 0.6229, 0.2362, 0.4536], ["V", "1a", 0.6591, 0.4167, 0.0373], ["V", "1a", 0.9659, 0.826, 0.4168], ["O", "1a", 0.0811, 0.1506, 0.379], ["O", "1a", 0.177, 0.3559, 0.0197], ["O", "1a", 0.459, 0.8956, 0.4206], ["O", "1a", 0.5468, 0.0936, 0.0658], ["O", "1a", 0.6798, 0.35, 0.7205], ["O", "1a", 0.7619, 0.5063, 0.3513], ["O", "1a", 0.8705, 0.7329, 0.0925], ["O", "1a", 0.9458, 0.8861, 0.72]], "relaxed_in": "r²SCAN+U (U = 1.4 eV on Ti and 1 eV on V)", "starting_structure": "a calculated one from the Materials Project"}, "values": {"curie_temperature_K": 68, "mean_field_temperature_K": 127, "curie_weiss_temperature_K": 125, "model_keeps_the_order": true, "magnon_bandwidth_meV": 122, "spin_wave_stiffness_meV_Å2": 93, "exchange_stiffness_pJ_per_m": 0.8, "mean_spins_with_what_they_induce_μB": {"V3": 1.0, "V2": 1.0, "V1": 1.0}, "chief_couplings": [{"pair": "V3–V2", "distance_Å": 2.95, "neighbours": 1, "J_meV": 3.9}, {"pair": "V3–V2", "distance_Å": 4.75, "neighbours": 1, "J_meV": 2.1}, {"pair": "V3–V2", "distance_Å": 5.15, "neighbours": 1, "J_meV": 2.1}, {"pair": "V2–V1", "distance_Å": 3.19, "neighbours": 1, "J_meV": 2.5}, {"pair": "V2–V1", "distance_Å": 3.59, "neighbours": 1, "J_meV": 18.2}, {"pair": "V2–V1", "distance_Å": 4.76, "neighbours": 1, "J_meV": 2.2}, {"pair": "V3–V1", "distance_Å": 3.68, "neighbours": 1, "J_meV": 11.9}, {"pair": "V3–V3", "distance_Å": 3.71, "neighbours": 2, "J_meV": 2.8}, {"pair": "V2–V2", "distance_Å": 3.71, "neighbours": 2, "J_meV": 2.7}]}, "ground_state": {"method": "r²SCAN+U", "program": "dft", "energy_above_hull_meV_per_atom": 22, "magnetic_order": "ferromagnetic", "kind_of_order_is_decided_in_this_method": false}, "notes_on_the_results": {"notes": ["They are fitted to E = −Σ J e·e over pairs of unit vectors, so a positive J favours parallel spins. There are 16 couplings, out to 5.2 Å, which take in those of longer bonds. Of the couplings, 7 are too small to tell from none, and taken as none. The fit has no separate term for 2 bonds within that reach, the shortest at 5.03 Å, so their couplings are either missing or taken in by others. The fit misses the energies by 0.62 meV per spin, where those energies span 30 meV per spin. With only 7 of the couplings it misses by 1.5, so the others may be standing in for something else, and the results are rough.", "All of one atom's couplings add up to: V3 +25.5, V2 +36.3, V1 +34.8 meV.", "In the model this order is stable against every small turn, so no spiral, canting or other order lies lower.", "The magnons are from linear spin-wave theory without anisotropy. Their stiffness is the geometric mean of three principal values that run from 52 to 200 meV Å².", "The remaining notes are on the crystal's structure and ground state.", "The crystal's relaxation began in space group Cm with 12 atoms in the primitive cell, and didn't keep that symmetry.", "The magnetic order is undecided, since the lowest states are too close to rank with confidence.", "The gap depends on the order: in r²SCAN+U and on the same k-points, another state, with opposed spins and no net moment, has a gap that is 0.24 eV wider."]}, "run_times": {"this_property": ["r²SCAN+U single point, 25 runs (spin-polarised): from 13 s (12 atoms, 128 k-points) to 44 s (24 atoms, 80 k-points) on 16 vCPUs (AMD EPYC), summing to 13 min.", "UppASD, classical Heisenberg Monte Carlo temperature scan with the model's ground state and spin waves (3 spins and 9 couplings per cell, supercells of some thousands of spins): 39 s on 16 vCPUs (AMD EPYC).", "Together these used 3.8 vCPU-hours."]}}